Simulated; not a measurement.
{"formula": "MgWO4", "space_group": "P2/c", "property": "surface energy and band edges", "of": {"face": "(2 2 -1)", "termination": "0.5 O (out of MgWO4), with MgWO3.5 (out of MgWO4) at 1.85 Å and MgWO4 at 3.76 Å beneath it as cut"}, "method": {"name": "r²SCAN on a slab, with HSE06 for the band edges that are marked so", "program": "dft", "known_error": "In our tests on ten faces, ionisation energies were on average 0.4 eV off in HSE06 and 0.8 in r²SCAN, and up to 1.1 and 1.7 too low (MgO), and seven faces' affinities 0.3 and 0.4 eV off on average, and up to 0.9 and 1.2; the surface energy is untested."}, "notes": ["The band edges are the crystal's own, and leave out the face's states in the gap.", "The cut isn't flat, but goes round some atoms.", "The cut breaks 10.5 Mg–O (2.05 to 2.10 Å) and 2.6 W–O (1.99 Å) bonds per nm², for the two new faces together.", "The slab is bare and stoichiometric. A learned potential (PET-OMat) chose its cut and starting positions, from which r²SCAN relaxed it, with its middle held. A reconstruction may have been missed.", "The values leave out spin–orbit coupling.", "The remaining notes are on the crystal's structure and ground state.", "A crystal with this formula and space group has been made, but this one began from another, predicted structure, and needn't have the same arrangement of atoms.", "In a wide-gap oxide of Ti, V, Nb, Ta, Mo or W, the gap in r²SCAN is typically 0 to 15% below the measured edge of absorption, by our tests."], "caution": "Some of these results are doubtful; see the notes after them.", "structure": {"cell": {"a": 5.428, "b": 5.452, "c": 5.526, "beta": 116.69}, "sites": [["Mg", "2e", 0, 0.1315, 0.25], ["W", "2f", 0.5, 0.6497, 0.25], ["O", "4g", 0.222, 0.1359, 0.6739], ["O", "4g", 0.3104, 0.3854, 0.349]], "relaxed_in": "r²SCAN", "starting_structure": "a calculated one from the Alexandria database", "slab": {"atoms": 108, "thickness_A": 17.3, "surface_cell": {"a": 7.69, "b": 9.88, "gamma": 91.9}}}, "values": {"surface_energy_J_per_m2": 0.78, "ionisation_energy_eV": 8.42, "electron_affinity_eV": 5.05, "ionisation_energy_hse06_eV": 9.2, "electron_affinity_hse06_eV": 4.79, "gap_at_face_eV": 3.18, "filled_surface_states_above_valence_top_eV": 0.19, "tensile_surface_stress_averaged_over_directions_N_per_m": 2.0, "outer_atoms_move_out_from_slab_middle_A": {"O": 0.34}}, "ground_state": {"method": "r²SCAN", "program": "dft", "energy_above_hull_meV_per_atom": 51, "magnetic_order": "none"}, "notes_on_the_results": {"notes": ["Relaxing moves O atoms by up to 1.0 Å, so the values are of a face that has rearranged, and may no longer end as it was cut.", "The remaining notes are on the crystal's structure and ground state.", "The crystal lies 51 meV per atom above another structure of this formula, a measured one (COD 9013903) in space group P2/c too but 10% smaller in volume."]}, "run_times": {"this_property": ["The learned potential PET-OMat, first guess at the structure, which DFT may not use (12 atoms): 8 s on 4 vCPUs (Intel Xeon).", "The learned potential PET-OMat, screening and relaxations of candidate slabs, 3 runs (at most 128 atoms): from 2.8 min (1 face) to 10 min (14 faces) on 16 vCPUs (AMD EPYC), summing to 16 min.", "r²SCAN relaxation in a fixed cell, 8 runs (cell with vacuum): from 22 s (36 atoms, 9 k-points, 9 steps) to 71 s (108 atoms, 6 k-points, 7 steps) on 16 vCPUs (AMD EPYC), summing to 5.9 min.", "r²SCAN single point, 11 runs (cell with vacuum): from 15 s (36 atoms, 12 k-points) to 62 s (108 atoms, 9 k-points) on 16 vCPUs (AMD EPYC), summing to 5.5 min.", "r²SCAN single point, 4 runs: from 10 s (12 atoms, 84 k-points) to 24 s (36 atoms, 6 k-points, cell with vacuum) on 4 vCPUs (AMD EPYC), summing to 69 s.", "r²SCAN single point with band energies, 4 runs (cell with vacuum): from 46 s (60 atoms, 12 k-points, bands at 29 k-points) to 2.0 min (120 atoms, 8 k-points, bands at 22 k-points) on 16 vCPUs (AMD EPYC), summing to 6.3 min.", "r²SCAN single point with band energies, 2 runs (12 atoms, bands at 1 k-point): 6 s (32 k-points) and 8 s (48 k-points) on 4 vCPUs (AMD EPYC).", "HSE06 single point with band energies (12 atoms, 32 k-points, bands at 4 k-points): 10 s on 16 vCPUs (AMD EPYC).", "HSE06 single point, 4 runs (cell with vacuum): from 47 s (36 atoms, 6 k-points) to 2.6 min (72 atoms, 6 k-points) on 16 vCPUs (AMD EPYC), summing to 6.9 min.", "Together these used 11 vCPU-hours.", "These runs were for 4 cuts of its faces together."]}}